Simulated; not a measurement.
{"property": "capture of carriers at a defect's level", "host": "fluorite CaF₂", "formula": "CaF2", "space_group": "Fm-3m", "defect": "O on a site of F", "symbol": "O_F", "level": "(0/-1)", "series": ["Capture at the levels of O_F in fluorite CaF₂", "Capture at the (0/-1) level of O_F in fluorite CaF₂, alone and with a neighbouring defect", "Capture at the (0/-1) level of defects on a site of F in fluorite CaF₂", "Capture at the (0/-1) level of O on an anion's site, in several hosts"], "method": "Every value is calculated by DFT, and not measured, in our plane-wave PAW DFT code. Each is under its method's name: the screened hybrid HSE06; DD-r²SCAN, which is r²SCAN with a share of 1/ε∞ = 0.456 of unscreened exact exchange; the middle-range hybrid HISS; or plain r²SCAN, whose gap is too narrow. The cell has 120 sites, on r²SCAN's lattice, with one mean-value k-point and smooth cutoffs centred on 510 eV (HSE06 and HISS) and 570 eV (DD-r²SCAN and r²SCAN). Each charge's start came from a search of many sites, shapes and spins in r²SCAN and HSE06, on an earlier build. HSE06 relaxed those starts. To find two states that a downhill path joins, one charge's structure is then given the other charge and relaxed. Each method relaxed both states at those spins, and followed each along the line through the minima, with closed shells kept unpolarised. Lower electronic states were searched for at both minima's structures, and not at the other points. The points take a looser SCF tolerance than the default, which moved a test's energy by under 0.2 meV. Where the carrier leaves its orbital on the defect, the difference of the two curves is extended as a straight line. Levels have Kumagai and Oba's correction (Phys. Rev. B 89, 195205), and count from that method's own band edges. The ions beyond the cell are added, as a second vibration that a point charge displaces, to the relaxation energies, Huang–Rhys factors, light, barriers and cross-sections. Cross-sections follow Alkauskas, Yan and Van de Walle (Phys. Rev. B 90, 075202), on each method's anharmonic curves. All take HSE06's electron–phonon coupling with the bands within 26 meV of the edge, uncorrected for the cell's charge, and a point charge's Sommerfeld factor at HSE06's harmonic mean mass. That analysis is by our own code. There is no spin–orbit coupling, dispersion term, vibrational entropy or narrowing of the gap by vibrations.", "lab_check": {"result": "This kind missed most of the marks that were set before it was compared with measurements. Only its levels passed. The figures are HSE06's, mostly for Si, Ge and GaN, and no gate oxide or silicon nitride was checked.", "levels": "Passed in HSE06 and DD-r²SCAN, and missed in the other two. 55 of 57 were found, and missed by 0.13 eV on average (10% of the gap), and by up to 0.67. DD-r²SCAN's missed by 0.13, HISS's by 0.18 and r²SCAN's by 0.28. Differences within a host missed by 0.14 eV, which is 90% of their mean size, though those over 0.2 eV had the right sign in 93% of pairs. The only three in oxides (Ga₂O₃ and ZnO) were all about 0.4 eV too shallow (34 to 71% of their depth). HSE06's gaps of GaN and AlN are 8% too narrow, and the other hybrids' 5 to 16% too wide. Oxides' gaps may be further off.", "relaxation_energies": "Missed. 20 were too large by 0.17 eV on average (53% of the measured mean), as an offset and not a factor, and the other hybrids' were larger still. In GaN about 0.07 eV of that comes from how the measured ones are defined. Changes within a host were good to 28%, and those over 0.1 eV had the right sign in 96% of pairs. Ten phonon energies were 37% too low, largely as they leave out the ions beyond the cell.", "light": "Missed. All 16 energies were too low, by 0.45 eV on average (17%; DD-r²SCAN's missed by 12% and HISS's by 11%) and by up to 1.3 in ZnO, though changes over 0.2 eV within a host all had the right sign. Ten widths in GaN were within 11% on average, but their order was unreliable.", "cross_sections": "Missed badly. 30 of 44 got a value. The 16 that release under three times their relaxation energy were off by a median factor of 10, and by up to 10⁵. The other 14 were off by a median factor of about 6,000, and by up to 10¹⁰ or more, nearly all too low, as were all 7 at attractive centres.", "barriers": "Missed. The cross-sections' own had a value for only 11, which missed by 0.02 eV on average, or as much as their size. Of the 16 classical barriers on the curves, 8 were under 0.1 eV, and the rest were 0.12 to 2.3 eV. So a high barrier or a small cross-section here doesn't show that the real capture is slow."}, "known_error": "A random sample, of 69 levels of 25 defects, was repeated in HSE06 in a cell about twice as large, at one k-point. In gaps over 2 eV the levels moved by 0.3% of the gap on average, the relaxation energies by 1.5% of their mean and the barriers by 5% of theirs. In narrower gaps those were 1.3%, 7% and 27%, the last mostly in a few cases. Cross-sections typically moved under twofold, but at worst by over 10⁵ (in Ge). By the later, fuller set of those repeats, about one in nine distances between the minima, and one in seven Huang–Rhys factors, moved by 10% or more. Searching 26 crossings in all coordinates changed their barriers by about 20% of their mean, and lowered 5 by over 0.1 eV. In a small cell, VASP's HSE06 repeated 172 sums of the two relaxation energies to 0.3% of their mean in the wider gaps, and to 0.5% in the narrower. In one more it ended in another electronic state, and was 55% higher. A barrier that rests on an extended curve is rough. Searching 61 defects again, with three times the random moves, found a lower state at 7 of their 183 stable charges (4%).", "definitions": "Q is the mass-weighted distance along the straight line from the higher charge's minimum (x = 0) to the lower's (x = 1). A charge's relaxation energy is its energy at the other's structure above its own minimum. Its phonon energy is from the cell's curvature along Q about that minimum, and its Huang–Rhys factor counts the phonons in its relaxation. A barrier on the curves is the least classical energy at which the two states meet, with the carrier at its band's edge. Tunnelling or a crossing off the line can make a real activation energy far lower, and a repulsive centre's field adds to it. Marcus's is (released − λ)²/4λ, for the mean relaxation energy λ, where the two are within twofold. A capture is inverted if it releases more than the final charge's relaxation energy. Light's energies are vertical ones, between the level and that band's edge. They're given where they lie in the gap and both charges keep the carrier on the defect, and don't show that it glows. A width is at half height, for a Gaussian. It takes one vibration along the line for all those in the cell, and so is narrower than they would give wherever soft and stiff ones both take part. A cross-section is for direct capture by many phonons alone, into one final structure, and is the coefficient over √(3kT/m), with the density-of-states mass. It leaves out capture through excited or hydrogen-like states, other vibrations, Auger capture and light, so a real one can be far larger. The carrier is taken to be in its band, though many oxides trap holes by themselves. A host's atom between the sites, with an empty site beside it, has sometimes just swung aside by about 1 Å, with its bonds whole. A small v is a vacancy.", "notes_with_values_in_HSE06_unless_they_name_another_method": ["Some of these results are doubtful; see the notes after them."], "band_gap_eV": {"HSE06": 9.44, "DD-r²SCAN": 12.76, "HISS": 10.6, "r²SCAN": 8.03}, "level_above_valence_band_eV": {"HSE06": 4.2, "DD-r²SCAN": 6.87, "HISS": 5.19, "r²SCAN": 3.07}, "distance_between_the_minima_u½Å": {"HSE06": 3.06, "DD-r²SCAN": 3.01, "HISS": 3.01, "r²SCAN": 3.0}, "longest_move_of_an_atom_Å": {"HSE06": 0.22, "DD-r²SCAN": 0.21, "HISS": 0.21, "r²SCAN": 0.23}, "part_of_each_relaxation_energy_from_ions_beyond_the_cell_eV": 0.56, "states": [{"charge": 0, "net_spin_μB": 1, "structure_in_HSE06": "One O lies on a 4-fold site of F, with 4 Ca at 2.39 Å and 6 F at 2.61 to 2.78 Å.", "relaxation_is_a_rough_one_from_an_extended_curve_in": "HSE06 and DD-r²SCAN", "relaxation_energy_eV": {"HSE06": 1.95, "DD-r²SCAN": 2.01, "HISS": 1.99, "r²SCAN": 1.84}, "phonon_energy_meV": {"HSE06": 34, "DD-r²SCAN": 36, "HISS": 35, "r²SCAN": 34}, "Huang_Rhys_factor": {"HSE06": 50.0, "DD-r²SCAN": 50.0, "HISS": 50.0, "r²SCAN": 47.0}}, {"charge": -1, "net_spin_μB": 0, "structure_in_HSE06": "One O lies on a 4-fold site of F, with 4 Ca at 2.21 Å and 6 F at 2.83 Å.", "relaxation_energy_eV": {"HSE06": 2.03, "DD-r²SCAN": 2.08, "HISS": 2.06, "r²SCAN": 1.96}, "phonon_energy_meV": {"HSE06": 38, "DD-r²SCAN": 39, "HISS": 39, "r²SCAN": 38}, "Huang_Rhys_factor": {"HSE06": 48.0, "DD-r²SCAN": 48.0, "HISS": 48.0, "r²SCAN": 47.0}}], "electron_capture": {"reaction": "O_F(0) + e⁻ → O_F(-1)", "centre": "neutral", "energy_released_eV": {"HSE06": 5.24, "DD-r²SCAN": 5.89, "HISS": 5.41, "r²SCAN": 4.96}, "Marcus's_barrier_eV": {"HSE06": 1.32, "DD-r²SCAN": 1.81, "HISS": 1.42, "r²SCAN": 1.22}, "emitted_light_eV": {"HSE06": 3.21, "DD-r²SCAN": 3.81, "HISS": 3.35, "r²SCAN": 2.99}, "its_width_at_0_K_eV": {"HSE06": 0.69, "DD-r²SCAN": 0.7, "HISS": 0.7, "r²SCAN": 0.68}, "absorbed_light_that_frees_the_carrier_eV": {"HISS": 7.4, "r²SCAN": 6.8}, "doubts_on_the_cross_section": "The coupling along the line is very weak, as it is where symmetry forbids it, so other vibrations, or a band just past the edge, may carry the capture.", "direct_multiphonon_cross_section_at_300_K_cm²": {"HSE06": "under 1e-24", "DD-r²SCAN": "under 1e-24", "HISS": "under 1e-24", "r²SCAN": "under 1e-24"}, "in_HSE06": {"coupling_eV_per_u½Å": 0.0001, "coupling_taken_at": "O_F(0)", "Sommerfeld_factor_at_300_K": 1.0}}, "hole_capture": {"reaction": "O_F(-1) + h⁺ → O_F(0)", "centre": "attractive", "energy_released_eV": {"HSE06": 4.2, "DD-r²SCAN": 6.87, "HISS": 5.19, "r²SCAN": 3.07}, "barrier_rests_on_an_extended_curve_in": "HSE06, DD-r²SCAN, HISS and r²SCAN", "barrier_on_the_curves_eV": {"DD-r²SCAN": "over 2.5"}, "Marcus's_barrier_eV": {"HSE06": 0.61, "DD-r²SCAN": "over 2.5", "HISS": 1.24, "r²SCAN": 0.18}, "emitted_light_eV": {"HISS": 3.2, "r²SCAN": 1.23}, "its_width_at_0_K_eV": {"HISS": 0.68}, "absorbed_light_that_frees_the_carrier_eV": {"HSE06": 6.24, "DD-r²SCAN": 8.95, "HISS": 7.24, "r²SCAN": 5.04}, "doubts_on_the_cross_section": "An attractive centre often captures much faster through its hydrogen-like states.", "direct_multiphonon_cross_section_at_300_K_cm²": {"HSE06": 3.9e-22, "DD-r²SCAN": "under 1e-24", "HISS": "under 1e-24", "r²SCAN": 4.9e-17}, "in_HSE06": {"coupling_eV_per_u½Å": 0.0041, "coupling_taken_at": "O_F(0)", "Sommerfeld_factor_at_300_K": 31.0, "coefficient_at_300_K_cm³_per_s": 2.5e-15, "cross_section_cm²": {"150 K": 1.8e-23, "450 K": 8.2e-21}, "its_activation_energy_near_300_K_eV": 0.18}}, "agreement_between_methods": {"the_level_lies": {"in the gap's lower half": "HSE06, HISS and r²SCAN", "in the gap's upper half": "DD-r²SCAN"}, "the_lower_barrier_on_the_curves_is": {"the hole's": "HSE06 and r²SCAN", "the electron's": "DD-r²SCAN and HISS"}, "the_electron's_capture_is": {"inverted": "HSE06, DD-r²SCAN, HISS and r²SCAN"}, "the_hole's_capture_is": {"inverted": "HSE06, DD-r²SCAN, HISS and r²SCAN"}, "range_of_λ_among_the_hybrids_as_percent_of_its_mean": 3}, "atoms_in_HSE06": {"orbital_that_takes_the_carrier": "By Löwdin's projections at x = 0.5 and one k-point, which can make like atoms differ, it has 88% on O1 (mostly p), and 0% on the half of the atoms that is furthest from the defect.", "bonds_and_near_distances_that_change_most_Å_from_0_to_-1": ["Ca3–O1 2.386 → 2.208", "Ca4–O1 2.386 → 2.208", "Ca1–O1 2.386 → 2.208", "Ca2–O1 2.386 → 2.209", "F7–Ca3 2.340 → 2.501", "Ca1–F8 2.341 → 2.501"], "columns": "atom | place at x = 0, in Å from the defect's middle | move to x = 1, in Å | moments at x = 0 and 1, in μB | Bader charges likewise", "nearest_atoms": ["O1 | 0.00 0.00 0.00 | 0.00 0.00 0.00 | 0.86 0.00 | -0.83 -1.49", "Ca1 | 1.40 1.40 -1.33 | -0.12 -0.12 0.06 | 0.02 0.00 | 1.70 1.67", "Ca2 | -1.40 1.40 1.33 | 0.12 -0.12 -0.06 | 0.02 0.00 | 1.70 1.67", "Ca3 | -1.40 -1.40 -1.33 | 0.12 0.12 0.06 | 0.02 0.00 | 1.70 1.67", "Ca4 | 1.40 -1.40 1.33 | -0.12 0.12 -0.06 | 0.02 0.00 | 1.70 1.67", "F1 | 0.00 0.00 2.61 | 0.00 0.00 0.22 | 0.03 0.00 | -0.85 -0.86", "F2 | 0.00 0.00 -2.61 | 0.00 0.00 -0.22 | 0.03 0.00 | -0.85 -0.86", "F3 | 0.00 -2.78 0.00 | 0.00 -0.06 0.00 | 0.00 0.00 | -0.86 -0.86", "F4 | 0.00 2.78 0.00 | 0.00 0.05 0.00 | 0.00 0.00 | -0.86 -0.86", "F5 | 2.78 0.00 0.00 | 0.06 0.00 -0.01 | 0.00 0.00 | -0.86 -0.86", "F6 | -2.78 0.00 0.00 | -0.06 0.00 0.01 | 0.00 0.00 | -0.86 -0.86", "F7 | -2.73 -2.73 -2.72 | 0.02 0.01 0.00 | 0.00 0.00 | -0.85 -0.86", "F8 | 2.73 2.73 -2.72 | -0.01 -0.01 0.00 | 0.00 0.00 | -0.85 -0.86"]}, "curves_in_HSE06": {"columns": "x | Q in u½Å | the cell's energy in eV above its own minimum, of O_F(0) | of O_F(-1). Brackets mark a point that the curve leaves out, as one charge's electrons are changing their state there or before it, and a dash one that wasn't obtained.", "points": ["-1.40 | -4.29 | 2.608 | 7.874", "-1.03 | -3.16 | 1.403 | 5.731", "-0.68 | -2.06 | 0.599 | 3.960", "-0.32 | -0.99 | 0.137 | 2.518", "0.00 | 0.00 | 0.000 | 1.470", "0.25 | 0.76 | 0.084 | 0.842", "0.50 | 1.53 | 0.338 | 0.382", "0.75 | 2.29 | 0.770 | 0.098", "1.00 | 3.06 | – | 0.000", "1.30 | 3.98 | – | 0.149", "1.60 | 4.89 | – | 0.612", "1.90 | 5.79 | – | 1.414", "2.20 | 6.71 | – | 2.618"]}, "host_crystal": {"primitive_cell_Å": ["2.7193 -2.7193 0.0000", "-2.7193 0.0000 -2.7193", "2.7193 2.7193 0.0000"], "supercell_matrix": [[-4, -3, -1], [-2, 2, 1], [-2, -3, -4]], "nearest_image_Å": 12.8, "means_over_directions_in_r²SCAN": {"optical_permittivity": 2.19, "static_permittivity": 7.24, "mean_longitudinal_optical_phonon_meV": 59}, "masses_of_one_band_and_valley_in_HSE06": {"electron": {"density_of_states": 0.55, "harmonic_mean": 0.55}, "hole": {"density_of_states": 3.4, "harmonic_mean": 1.9}}}, "notes_on_the_results": {"notes_with_values_in_HSE06_unless_they_name_another_method": ["In r²SCAN the carrier changes its orbital on the defect between the minima. The curves keep to one orbital, so barriers beyond that change are less sure."]}, "run_times": ["HSE06 relaxation and search for lower electronic states in our DFT code, 3 runs (120 atoms): 19 to 32 s each on one H100.", "HSE06 in our DFT code: both charges' relaxations, the points of both curves, and the searches for lower electronic states (120 atoms): 190 s on one H100.", "HSE06 relaxation of the perfect supercell, and band edges in the primitive cell, in our DFT code (120 atoms): 10 s on one H100.", "HSE06 electron–phonon couplings with the band edges in our DFT code (120 atoms): 96 s on one H100.", "DD-r²SCAN in our DFT code: both charges' relaxations, the points of both curves, and the searches for lower electronic states (120 atoms): 254 s on one H100.", "DD-r²SCAN relaxation of the perfect supercell, and band edges in the primitive cell, in our DFT code (120 atoms): 18 s on one H100.", "HISS in our DFT code: both charges' relaxations, the points of both curves, and the searches for lower electronic states (120 atoms): 238 s on one H100.", "HISS relaxation of the perfect supercell, and band edges in the primitive cell, in our DFT code (120 atoms): 21 s on one H100.", "r²SCAN in our DFT code: both charges' relaxations, the points of both curves, and the searches for lower electronic states (120 atoms): 795 s on 32 vCPUs (AMD EPYC 9755).", "r²SCAN relaxation of the perfect supercell, and band edges in the primitive cell, in our DFT code (120 atoms): 43 s on 32 vCPUs (Intel Xeon)."]}